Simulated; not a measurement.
{"formula": "C7H13EuN2O12", "space_group": "P-1", "property": "electric field gradients and quadrupole couplings", "method": {"name": "r²SCAN+rVV10", "program": "dft", "known_error": "In our tests on 74 crystals, none a known magnet or with a U, 83 quadrupole couplings lay typically 10% from the measured ones, but small ones can be far off, and in four salts with nearly degenerate d orbitals Fe's Mössbauer splittings were mostly 1.6 to 3 times too large."}, "notes": ["The gradients are for atoms at rest. Vzz is the tensor's principal value of largest size. A coupling is the size of eQVzz/h, for the isotope's tabulated quadrupole moment Q (Stone, IAEA, INDC(NDS)-0833, 2021). A site's number counts its element's sites in the structure's order.", "Spin–orbit coupling is left out, which can move the gradients at and beside Eu. In our tests it moved some heavy elements' by next to nothing, and Bi's in Bi₂Se₃ by over half.", "The gradients are those of the magnetic state, whose order, uneven filling of the orbitals or slight distortion can give a site a gradient or an asymmetry that the structure's symmetry forbids. Where it makes a site's atoms differ, the largest is given. An NQR line leaves out the hyperfine field of that order, which would split it.", "Our tests had no ²H, and no ¹⁴N in a molecule. Where water or a CH₃, NH₃ or NH₄ group turns, a measured coupling is an average, and can be far smaller.", "The remaining notes are on the crystal's structure and ground state.", "r²SCAN puts Eu's filled 4f levels too high, which narrows the gap of a compound of divalent Eu or closes it, and its volume can be 5% too small. It also binds trivalent Eu too weakly, by about 0.6 eV for each Eu atom beyond its usual error, in our test against measurement.", "Beside the open 4f shell of trivalent Ce, Eu or Yb, the gap in r²SCAN+rVV10 usually opens at the 4f levels, and was 4 to 8 times too narrow in our tests on five oxides.", "r²SCAN+rVV10 can choose the wrong magnetic order, or give one to a crystal that really has none."], "caution": "Some of these results are doubtful; see the notes after them.", "structure": {"cell": {"a": 9.314, "b": 10.958, "c": 13.433, "alpha": 89.04, "beta": 87.91, "gamma": 67.26}, "sites": [["N", "2i", 0.0965, 0.3509, 0.3708], ["N", "2i", 0.0987, 0.3431, 0.873], ["N", "2i", 0.2202, 0.5711, 0.1138], ["N", "2i", 0.222, 0.5655, 0.6302], ["H", "2i", 0.0712, 0.0235, 0.1183], ["H", "2i", 0.0756, 0.0162, 0.6166], ["H", "2i", 0.107, 0.1523, 0.1159], ["H", "2i", 0.1127, 0.1439, 0.6179], ["H", "2i", 0.177, 0.744, 0.3805], ["H", "2i", 0.1865, 0.7641, 0.6302], ["H", "2i", 0.1884, 0.7316, 0.8762], ["H", "2i", 0.188, 0.7684, 0.112], ["H", "2i", 0.2109, 0.8734, 0.383], ["H", "2i", 0.2233, 0.8601, 0.874], ["H", "2i", 0.3095, 0.9789, 0.1895], ["H", "2i", 0.3116, 0.9657, 0.6874], ["H", "2i", 0.3198, 0.9721, 0.0399], ["H", "2i", 0.3265, 0.9678, 0.5354], ["H", "2i", 0.3763, 0.7037, 0.2874], ["H", "2i", 0.3881, 0.6959, 0.4729], ["H", "2i", 0.3935, 0.5844, 0.7008], ["H", "2i", 0.3978, 0.6757, 0.7878], ["H", "2i", 0.4023, 0.6887, 0.9714], ["H", "2i", 0.4033, 0.9601, 0.2849], ["H", "2i", 0.4062, 0.9492, 0.7821], ["H", "2i", 0.4197, 0.5712, 0.5404], ["H", "2i", 0.4238, 0.5775, 0.0501], ["H", "2i", 0.4413, 0.5657, 0.232], ["H", "2i", 0.4498, 0.9323, 0.9566], ["H", "2i", 0.4646, 0.9241, 0.4569], ["Eu", "2i", 0.3922, 0.2738, 0.3714], ["Eu", "2i", 0.396, 0.2646, 0.8721], ["C", "2i", 0.0079, 0.4792, 0.3716], ["C", "2i", 0.0113, 0.4717, 0.874], ["C", "2i", 0.0308, 0.2632, 0.3715], ["C", "2i", 0.0319, 0.2559, 0.8769], ["C", "2i", 0.0988, 0.5669, 0.3727], ["C", "2i", 0.1036, 0.5581, 0.8679], ["C", "2i", 0.1304, 0.6938, 0.6295], ["C", "2i", 0.1299, 0.6996, 0.1159], ["C", "2i", 0.1411, 0.1209, 0.3726], ["C", "2i", 0.1425, 0.1131, 0.8725], ["C", "2i", 0.1517, 0.4839, 0.1198], ["C", "2i", 0.1548, 0.4772, 0.6284], ["C", "2i", 0.2583, 0.3382, 0.1206], ["C", "2i", 0.26, 0.3316, 0.6232], ["O", "2i", 0.0274, 0.6894, 0.367], ["O", "2i", 0.0328, 0.6811, 0.8672], ["O", "2i", 0.0862, 0.0336, 0.3732], ["O", "2i", 0.0891, 0.025, 0.8712], ["O", "2i", 0.1552, 0.0562, 0.113], ["O", "2i", 0.1602, 0.048, 0.6119], ["O", "2i", 0.2443, 0.5079, 0.3793], ["O", "2i", 0.2497, 0.4985, 0.8633], ["O", "2i", 0.2615, 0.7761, 0.3869], ["O", "2i", 0.274, 0.7631, 0.8787], ["O", "2i", 0.2843, 0.1013, 0.3725], ["O", "2i", 0.285, 0.2822, 0.5379], ["O", "2i", 0.286, 0.0937, 0.8693], ["O", "2i", 0.2867, 0.2785, 0.0394], ["O", "2i", 0.31, 0.2891, 0.203], ["O", "2i", 0.3125, 0.2725, 0.702], ["O", "2i", 0.4064, 0.9057, 0.7197], ["O", "2i", 0.4077, 0.9221, 0.2196], ["O", "2i", 0.4227, 0.9055, 0.0209], ["O", "2i", 0.4302, 0.9007, 0.5202], ["O", "2i", 0.4386, 0.6552, 0.229], ["O", "2i", 0.4615, 0.6369, 0.5213], ["O", "2i", 0.4625, 0.6186, 0.7329], ["O", "2i", 0.4747, 0.633, 0.021]], "relaxed_in": "r²SCAN+rVV10", "starting_structure": "a measured one from the Crystallography Open Database"}, "values": {"sites": {"N1": {"Vzz_1e21_V_per_m2": -9.2, "asymmetry": 0.51, "Vzz_axis": "at 59° to its shortest bond (to C)", "isotope": "14N", "quadrupole_coupling_size_MHz": 4.55, "highest_NQR_line_MHz": 3.99}, "N2": {"Vzz_1e21_V_per_m2": -9.13, "asymmetry": 0.5, "Vzz_axis": "at 59° to its shortest bond (to C)", "isotope": "14N", "quadrupole_coupling_size_MHz": 4.51, "highest_NQR_line_MHz": 3.94}, "N3": {"Vzz_1e21_V_per_m2": -10.3, "asymmetry": 0.35, "Vzz_axis": "at 58° to its shortest bond (to C)", "isotope": "14N", "quadrupole_coupling_size_MHz": 5.11, "highest_NQR_line_MHz": 4.28}, "N4": {"Vzz_1e21_V_per_m2": -9.65, "asymmetry": 0.31, "Vzz_axis": "at 58° to its shortest bond (to C)", "isotope": "14N", "quadrupole_coupling_size_MHz": 4.77, "highest_NQR_line_MHz": 3.94}, "H1": {"Vzz_1e21_V_per_m2": 3.49, "asymmetry": 0.14, "isotope": "2H", "quadrupole_coupling_size_MHz": 0.241, "highest_NQR_line_MHz": 0.189}, "H2": {"Vzz_1e21_V_per_m2": 3.56, "asymmetry": 0.14, "isotope": "2H", "quadrupole_coupling_size_MHz": 0.246, "highest_NQR_line_MHz": 0.193}, "H3": {"Vzz_1e21_V_per_m2": 3.73, "asymmetry": 0.11, "isotope": "2H", "quadrupole_coupling_size_MHz": 0.258, "highest_NQR_line_MHz": 0.201}, "H4": {"Vzz_1e21_V_per_m2": 3.73, "asymmetry": 0.12, "isotope": "2H", "quadrupole_coupling_size_MHz": 0.258, "highest_NQR_line_MHz": 0.201}, "H5": {"Vzz_1e21_V_per_m2": 3.22, "asymmetry": 0.12, "isotope": "2H", "quadrupole_coupling_size_MHz": 0.223, "highest_NQR_line_MHz": 0.174}, "H6": {"Vzz_1e21_V_per_m2": 2.77, "asymmetry": 0.06, "isotope": "2H", "quadrupole_coupling_size_MHz": 0.192, "highest_NQR_line_MHz": 0.147}, "H7": {"Vzz_1e21_V_per_m2": 3.25, "asymmetry": 0.12, "isotope": "2H", "quadrupole_coupling_size_MHz": 0.225, "highest_NQR_line_MHz": 0.175}, "H8": {"Vzz_1e21_V_per_m2": 2.79, "asymmetry": 0.05, "isotope": "2H", "quadrupole_coupling_size_MHz": 0.193, "highest_NQR_line_MHz": 0.147}, "H9": {"Vzz_1e21_V_per_m2": 3.15, "asymmetry": 0.13, "isotope": "2H", "quadrupole_coupling_size_MHz": 0.218, "highest_NQR_line_MHz": 0.171}, "H10": {"Vzz_1e21_V_per_m2": 3.27, "asymmetry": 0.13, "isotope": "2H", "quadrupole_coupling_size_MHz": 0.226, "highest_NQR_line_MHz": 0.177}, "H11": {"Vzz_1e21_V_per_m2": 3.27, "asymmetry": 0.17, "isotope": "2H", "quadrupole_coupling_size_MHz": 0.226, "highest_NQR_line_MHz": 0.179}, "H12": {"Vzz_1e21_V_per_m2": 3.17, "asymmetry": 0.16, "isotope": "2H", "quadrupole_coupling_size_MHz": 0.219, "highest_NQR_line_MHz": 0.174}, "H13": {"Vzz_1e21_V_per_m2": 3.3, "asymmetry": 0.15, "isotope": "2H", "quadrupole_coupling_size_MHz": 0.228, "highest_NQR_line_MHz": 0.18}, "H14": {"Vzz_1e21_V_per_m2": 3.42, "asymmetry": 0.14, "isotope": "2H", "quadrupole_coupling_size_MHz": 0.237, "highest_NQR_line_MHz": 0.186}, "H15": {"Vzz_1e21_V_per_m2": 3.06, "asymmetry": 0.15, "isotope": "2H", "quadrupole_coupling_size_MHz": 0.212, "highest_NQR_line_MHz": 0.166}, "H16": {"Vzz_1e21_V_per_m2": 2.91, "asymmetry": 0.15, "isotope": "2H", "quadrupole_coupling_size_MHz": 0.201, "highest_NQR_line_MHz": 0.158}, "H17": {"Vzz_1e21_V_per_m2": 3.67, "asymmetry": 0.1, "isotope": "2H", "quadrupole_coupling_size_MHz": 0.254, "highest_NQR_line_MHz": 0.197}, "H18": {"Vzz_1e21_V_per_m2": 2.86, "asymmetry": 0.15, "isotope": "2H", "quadrupole_coupling_size_MHz": 0.198, "highest_NQR_line_MHz": 0.155}, "H19": {"Vzz_1e21_V_per_m2": 3.18, "asymmetry": 0.14, "isotope": "2H", "quadrupole_coupling_size_MHz": 0.219, "highest_NQR_line_MHz": 0.172}, "H20": {"Vzz_1e21_V_per_m2": 3.96, "asymmetry": 0.11, "isotope": "2H", "quadrupole_coupling_size_MHz": 0.274, "highest_NQR_line_MHz": 0.213}, "H21": {"Vzz_1e21_V_per_m2": 3.9, "asymmetry": 0.11, "isotope": "2H", "quadrupole_coupling_size_MHz": 0.269, "highest_NQR_line_MHz": 0.209}, "H22": {"Vzz_1e21_V_per_m2": 3.99, "asymmetry": 0.1, "isotope": "2H", "quadrupole_coupling_size_MHz": 0.276, "highest_NQR_line_MHz": 0.214}, "H23": {"Vzz_1e21_V_per_m2": 3.77, "asymmetry": 0.12, "isotope": "2H", "quadrupole_coupling_size_MHz": 0.26, "highest_NQR_line_MHz": 0.203}, "H24": {"Vzz_1e21_V_per_m2": 3.79, "asymmetry": 0.11, "isotope": "2H", "quadrupole_coupling_size_MHz": 0.262, "highest_NQR_line_MHz": 0.204}, "H25": {"Vzz_1e21_V_per_m2": 4.29, "asymmetry": 0.09, "isotope": "2H", "quadrupole_coupling_size_MHz": 0.296, "highest_NQR_line_MHz": 0.229}, "H26": {"Vzz_1e21_V_per_m2": 4.35, "asymmetry": 0.09, "isotope": "2H", "quadrupole_coupling_size_MHz": 0.301, "highest_NQR_line_MHz": 0.232}, "Eu1": {"Vzz_1e21_V_per_m2": null}, "Eu2": {"Vzz_1e21_V_per_m2": null}, "C1": {"Vzz_1e21_V_per_m2": 2.27, "asymmetry": 0.72}, "C2": {"Vzz_1e21_V_per_m2": 2.19, "asymmetry": 0.72}, "C3": {"Vzz_1e21_V_per_m2": 2.49, "asymmetry": 0.72}, "C4": {"Vzz_1e21_V_per_m2": 2.43, "asymmetry": 0.73}, "C5": {"Vzz_1e21_V_per_m2": 3.37, "asymmetry": 0.14}, "C6": {"Vzz_1e21_V_per_m2": 3.38, "asymmetry": 0.15}, "C7": {"Vzz_1e21_V_per_m2": 3.55, "asymmetry": 0.59}, "C8": {"Vzz_1e21_V_per_m2": 3.64, "asymmetry": 0.58}, "C9": {"Vzz_1e21_V_per_m2": 3.42, "asymmetry": 0.21}, "C10": {"Vzz_1e21_V_per_m2": 3.43, "asymmetry": 0.22}, "C11": {"Vzz_1e21_V_per_m2": 3.27, "asymmetry": 0.47}, "C12": {"Vzz_1e21_V_per_m2": 3.35, "asymmetry": 0.57}, "C13": {"Vzz_1e21_V_per_m2": 3.46, "asymmetry": 0.11}, "C14": {"Vzz_1e21_V_per_m2": 3.37, "asymmetry": 0.05}, "O1": {"Vzz_1e21_V_per_m2": -12.6, "asymmetry": 0.51, "isotope": "17O", "quadrupole_coupling_size_MHz": 7.78, "highest_NQR_line_MHz": 2.23}, "O2": {"Vzz_1e21_V_per_m2": -12.5, "asymmetry": 0.51, "isotope": "17O", "quadrupole_coupling_size_MHz": 7.76, "highest_NQR_line_MHz": 2.23}, "O3": {"Vzz_1e21_V_per_m2": -12.5, "asymmetry": 0.52, "isotope": "17O", "quadrupole_coupling_size_MHz": 7.74, "highest_NQR_line_MHz": 2.22}, "O4": {"Vzz_1e21_V_per_m2": -12.6, "asymmetry": 0.51, "isotope": "17O", "quadrupole_coupling_size_MHz": 7.79, "highest_NQR_line_MHz": 2.23}, "O5": {"Vzz_1e21_V_per_m2": -13.2, "asymmetry": 0.82, "isotope": "17O", "quadrupole_coupling_size_MHz": 8.2, "highest_NQR_line_MHz": 2.23}, "O6": {"Vzz_1e21_V_per_m2": -13.4, "asymmetry": 0.82, "isotope": "17O", "quadrupole_coupling_size_MHz": 8.28, "highest_NQR_line_MHz": 2.26}, "O7": {"Vzz_1e21_V_per_m2": -12.1, "asymmetry": 0.64, "isotope": "17O", "quadrupole_coupling_size_MHz": 7.46, "highest_NQR_line_MHz": 2.09}, "O8": {"Vzz_1e21_V_per_m2": -12.2, "asymmetry": 0.64, "isotope": "17O", "quadrupole_coupling_size_MHz": 7.53, "highest_NQR_line_MHz": 2.11}, "O9": {"Vzz_1e21_V_per_m2": -11.7, "asymmetry": 0.83, "isotope": "17O", "quadrupole_coupling_size_MHz": 7.22, "highest_NQR_line_MHz": 1.96}, "O10": {"Vzz_1e21_V_per_m2": -12.0, "asymmetry": 0.8, "isotope": "17O", "quadrupole_coupling_size_MHz": 7.44, "highest_NQR_line_MHz": 2.03}, "O11": {"Vzz_1e21_V_per_m2": -11.6, "asymmetry": 0.77, "isotope": "17O", "quadrupole_coupling_size_MHz": 7.18, "highest_NQR_line_MHz": 1.97}, "O12": {"Vzz_1e21_V_per_m2": -12.2, "asymmetry": 0.64, "isotope": "17O", "quadrupole_coupling_size_MHz": 7.54, "highest_NQR_line_MHz": 2.12}, "O13": {"Vzz_1e21_V_per_m2": -11.6, "asymmetry": 0.79, "isotope": "17O", "quadrupole_coupling_size_MHz": 7.18, "highest_NQR_line_MHz": 1.97}, "O14": {"Vzz_1e21_V_per_m2": -12.4, "asymmetry": 0.62, "isotope": "17O", "quadrupole_coupling_size_MHz": 7.65, "highest_NQR_line_MHz": 2.16}, "O15": {"Vzz_1e21_V_per_m2": -12.4, "asymmetry": 0.63, "isotope": "17O", "quadrupole_coupling_size_MHz": 7.68, "highest_NQR_line_MHz": 2.16}, "O16": {"Vzz_1e21_V_per_m2": -12.4, "asymmetry": 0.55, "isotope": "17O", "quadrupole_coupling_size_MHz": 7.68, "highest_NQR_line_MHz": 2.19}, "O17": {"Vzz_1e21_V_per_m2": -13.9, "asymmetry": 0.7, "isotope": "17O", "quadrupole_coupling_size_MHz": 8.62, "highest_NQR_line_MHz": 2.4}, "O18": {"Vzz_1e21_V_per_m2": -14.3, "asymmetry": 0.7, "isotope": "17O", "quadrupole_coupling_size_MHz": 8.84, "highest_NQR_line_MHz": 2.46}, "O19": {"Vzz_1e21_V_per_m2": -14.5, "asymmetry": 0.76, "isotope": "17O", "quadrupole_coupling_size_MHz": 8.96, "highest_NQR_line_MHz": 2.47}, "O20": {"Vzz_1e21_V_per_m2": -14.9, "asymmetry": 0.75, "isotope": "17O", "quadrupole_coupling_size_MHz": 9.22, "highest_NQR_line_MHz": 2.54}, "O21": {"Vzz_1e21_V_per_m2": -13.6, "asymmetry": 0.76, "isotope": "17O", "quadrupole_coupling_size_MHz": 8.42, "highest_NQR_line_MHz": 2.32}, "O22": {"Vzz_1e21_V_per_m2": -13.3, "asymmetry": 0.8, "isotope": "17O", "quadrupole_coupling_size_MHz": 8.26, "highest_NQR_line_MHz": 2.26}, "O23": {"Vzz_1e21_V_per_m2": -12.5, "asymmetry": 0.85, "isotope": "17O", "quadrupole_coupling_size_MHz": 7.71, "highest_NQR_line_MHz": 2.09}, "O24": {"Vzz_1e21_V_per_m2": -13.7, "asymmetry": 0.73, "isotope": "17O", "quadrupole_coupling_size_MHz": 8.5, "highest_NQR_line_MHz": 2.35}}}, "ground_state": {"method": "r²SCAN+rVV10", "program": "dft", "energy_above_hull_meV_per_atom": 113, "magnetic_order": "ferromagnetic", "kind_of_order_is_decided_in_this_method": false}, "notes_on_the_results": {"notes": ["In 10²¹ V/m², Vzz comes out as −4.74 (asymmetry 0.62) at Eu1 and +4.3 (asymmetry 0.93) at Eu2. That isn't given as a value, since the f shell isn't half full, and this calculation can't be relied on for which of its orbitals are filled.", "By Löwdin's projections, N1's p orbital along the axis of Vzz holds 1.54 electrons, and the two across it 1.14 each on average; N3's p orbital along the axis of Vzz holds 1.60 electrons, and the two across it 1.12 each on average; N4's p orbital along the axis of Vzz holds 1.59 electrons, and the two across it 1.14 each on average. These counts move charge from anions to cations, so they compare only between sites with like neighbours, and to about 0.03 electron. In our tests such counts followed large changes of a gradient, but not always those of about 10%.", "Where the asymmetry is near 1, Vzz's sign and axis say little.", "The remaining notes are on the crystal's structure and ground state.", "The crystal's relaxation began in space group P2_1/m with 70 atoms in the primitive cell, and didn't keep that symmetry.", "Its Eu has a moment of about 6 μB, which marks it as trivalent, or nearly so. The real trivalent ion has no moment in its ground state, since its orbital moment, which is left out here, cancels its spin. r²SCAN+rVV10 also puts its one empty majority-spin 4f level at or just above the Fermi level, which closes any real gap or makes it far too narrow.", "The magnetic order is undecided, since the lowest states are too close to rank with confidence."]}, "run_times": {"this_property": ["r²SCAN+rVV10 single point with electric field gradients (140 atoms, 40 k-points, spin-polarised): 39 min on 16 vCPUs (AMD EPYC).", "r²SCAN+rVV10 single point (140 atoms, 40 k-points, spin-polarised): 46 min on 16 vCPUs (AMD EPYC).", "Together these used 22 vCPU-hours."]}}